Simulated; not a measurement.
{"formula": "Cu2CdSnTe2S2", "space_group": "Fmm2", "property": "Seebeck coefficient against doping and temperature", "of": {"carriers": "holes"}, "method": {"name": "Boltzmann equation at a constant relaxation time, on r²SCAN's bands with spin–orbit coupling and without rVV10", "program": "The DFT code and BoltzTraP2 26.3.1", "known_error": "In our tests on six undoped semimetals at 300 K, it had the wrong sign in four, and missed the measured coefficients by 9 to 177 μV/K. In later tests with the DFT code on ScAs and WSi₂, whose bands overlap by over 1 eV, it had the right signs, and missed their small coefficients by up to 7 μV/K. In our tests on 18 doped crystals with gaps under 1 eV in r²SCAN, it missed 76 measured coefficients by 24 μV/K in the median, and nine in ten by under 100."}, "notes": ["BoltzTraP2 interpolated the bands from 290 k-points that symmetry leaves distinct, and misses further points near the edges by about 2 meV.", "The undoped values hang on the gap, and the coefficient above all on the assumption that electrons and holes have the same relaxation time.", "Each mass is that of one parabolic band with as many holes and the same conductivity or Seebeck coefficient. Those are of the holes alone, and count the undoped crystal's own among them.", "The values without an axis are for grains of all orientations side by side.", "While one sign of carrier conducts, the coefficient depends on how the relaxation time changes with energy, and not on its length. The second set of values has scattering in proportion to the density of states, which in doped crystals missed measurements by more, nearly always falling short, and sometimes had the wrong sign.", "Doping only moves the Fermi level in the static crystal's bands, which is crude at 10²¹ per cm³. Phonon drag and polarons are left out, and whether the crystal can be so doped or so heated isn't calculated.", "The remaining notes are on the crystal's structure and ground state.", "r²SCAN+rVV10 puts Cu's and Ag's filled d levels too high, so such a compound's gap is typically 0.6 to 1.1 eV too narrow, and can close."], "caution": "Some of these results are doubtful; see the notes after them.", "structure": {"cell": {"a": 8.31, "b": 8.333, "c": 11.581}, "sites": [["Cu", "8b", 0.25, 0.25, 0], ["Cd", "4a", 0, 0, 0.2059], ["Sn", "4a", 0, 0, 0.7189], ["Te", "8c", 0, 0.247, 0.3694], ["S", "8d", 0.2372, 0, 0.5879]], "relaxed_in": "r²SCAN+rVV10", "starting_structure": "a calculated one from the Open Quantum Materials Database"}, "values": {"net_doping_per_cm3": [1e+18, 1e+19, 1e+20, 1e+21], "seebeck_coefficient_microvolt_per_K": {"300 K": [-27, 206, 120, 64], "600 K": [-55, 22, 200, 107], "900 K": [-45, -21, 163, 138]}, "seebeck_coefficient_with_scattering_by_density_of_states_microvolt_per_K": {"300 K": [-103, -36, 40, 7], "600 K": [-93, -94, -6, 26], "900 K": [-90, -91, -77, 31]}, "seebeck_coefficient_by_axis_microvolt_per_K": {"a": {"300 K": [91, 228, 121, 69], "600 K": [57, 138, 214, 109], "900 K": [60, 89, 222, 136]}, "b": {"300 K": [-201, 83, 110, 68], "600 K": [-188, -170, 137, 137], "900 K": [-162, -158, -14, 189]}, "c": {"300 K": [-86, 196, 121, 42], "600 K": [-102, -38, 178, 83], "900 K": [-97, -81, 96, 119]}}, "conductivity_over_relaxation_time_1e18_per_ohm_m_s": {"300 K": [0.3, 0.58, 4.4, 32], "600 K": [1.7, 1.6, 4.1, 31], "900 K": [4.0, 3.9, 4.7, 28]}, "conductivity_over_relaxation_time_by_axis_1e18_per_ohm_m_s": {"a": {"300 K": [0.45, 1.2, 9.4, 72], "600 K": [2.2, 2.4, 8.7, 69], "900 K": [5.4, 5.5, 9.2, 63]}, "b": {"300 K": [0.22, 0.18, 0.91, 7.1], "600 K": [1.4, 1.1, 0.99, 7.3], "900 K": [3.3, 3.1, 2.0, 8.0]}, "c": {"300 K": [0.24, 0.37, 2.9, 17], "600 K": [1.4, 1.2, 2.6, 16], "900 K": [3.3, 3.1, 3.1, 14]}}, "undoped_seebeck_coefficient_microvolt_per_K": {"300 K": -90, "600 K": -62, "900 K": -47}, "undoped_seebeck_coefficient_with_scattering_by_density_of_states_microvolt_per_K": {"300 K": -95, "600 K": -92, "900 K": -89}, "undoped_seebeck_coefficient_by_axis_microvolt_per_K": {"a": {"300 K": 19, "600 K": 47, "900 K": 57}, "b": {"300 K": -217, "600 K": -188, "900 K": -162}, "c": {"300 K": -136, "600 K": -107, "900 K": -99}}, "undoped_conductivity_over_relaxation_time_1e18_per_ohm_m_s": {"300 K": 0.33, "600 K": 1.7, "900 K": 4.0}, "undoped_conductivity_over_relaxation_time_by_axis_1e18_per_ohm_m_s": {"a": {"300 K": 0.44, "600 K": 2.2, "900 K": 5.4}, "b": {"300 K": 0.27, "600 K": 1.4, "900 K": 3.4}, "c": {"300 K": 0.28, "600 K": 1.4, "900 K": 3.3}}, "undoped_carriers_of_each_sign_per_cm3": {"300 K": 1.5e+18, "600 K": 1.1e+19, "900 K": 3.2e+19}, "fermi_level_below_the_valence_band_top_eV": {"300 K": [-0.04, 0.01, 0.1, 0.28], "600 K": [-0.07, -0.05, 0.06, 0.26], "900 K": [-0.1, -0.09, 0.0, 0.23]}, "conductivity_mass_in_electron_masses": {"300 K": [0.51, 0.53, 0.64, 0.88], "600 K": [0.67, 0.67, 0.72, 0.92], "900 K": [0.8, 0.81, 0.83, 1.0]}, "seebeck_mass_in_electron_masses": {"300 K": [0.64, 0.69, 0.97, 2.2], "600 K": [1.1, 1.1, 1.2, 2.0], "900 K": [1.4, 1.4, 1.5, 1.8]}, "highest_power_factor_over_relaxation_time_1e10_W_per_m_K2_s": {"300 K": 13, "600 K": 35, "900 K": 54}, "doping_at_that_power_factor_per_cm3": {"300 K": 1e+21, "600 K": 1e+21, "900 K": 1e+21}, "seebeck_coefficient_at_that_power_factor_microvolt_per_K": {"300 K": 64, "600 K": 107, "900 K": 138}, "with_a_coefficient_of_at_least_100_microvolt_per_K": {"highest_power_factor_over_relaxation_time_1e10_W_per_m_K2_s": {"300 K": 6.7}, "doping_at_that_power_factor_per_cm3": {"300 K": 2e+20}, "seebeck_coefficient_at_that_power_factor_microvolt_per_K": {"300 K": 101}}, "gap_of_these_bands_eV": 0.04}, "ground_state": {"method": "r²SCAN+rVV10", "program": "dft", "energy_above_hull_meV_per_atom": 58, "magnetic_order": "none"}, "notes_on_the_results": {"notes": ["The undoped crystal's own electrons and holes change the coefficient by 10 μV/K or more up to 10¹⁹ per cm³ at 300 K, up to 10²⁰ at 600 K and up to 10²⁰ at 900 K, and the second set's often at heavier doping and lower temperature too. Those values, of which some even have their sign reversed, hang on the gap, and on giving electrons and holes the same relaxation time. r²SCAN usually makes a gap too narrow. HSE06 gives these bands a gap of 0.53 eV.", "The bands have a gap of 0.04 eV, against a gap of 0.06 eV without spin–orbit coupling. A narrow gap or an overlap can change much with the method, and these results with it.", "Within 0.3 eV of their top, the valence bands have maxima at a point near k = (0.01, 0.04, 0.01) (one valley, in one spin–orbit branch), at the zone-boundary point k = (1, 0, 0) (one valley, 0.22 eV lower) and at a point near k = (0.01, 0.04, 0.01) (2 valleys, in one spin–orbit branch, 0.26 eV lower). Here k is in the reciprocal axes of the conventional cell. Valleys with a barrier of under 15 meV between them count as one. Where the coupling parts the spins, a valley that is named for a point may lie beside it.", "If the real crystal has a gap, even HSE06 may leave it too narrow or closed, since the structure was relaxed without one, which can move the bonds that set it.", "The highest power factor is sought among the dopings of 10¹⁷ to 10²¹ per cm³ that give the coefficient the carriers' own sign, and leave the Fermi level within 0.5 eV of the gap. At 300, 600 and 900 K it is still rising at one of those limits. At 300 K its coefficient is under 100 μV/K in size, so the carriers' own conduction of heat would leave a poor thermoelectric."]}, "run_times": {"this_property": ["r²SCAN single point, 2 runs (8 atoms): 5 s (4×4×4 k-mesh) and 51 s (432 k-points) on 4 vCPUs.", "r²SCAN single point with band energies, 3 runs (8 atoms, 245 k-points): from 12 s (bands at 11 k-points) to 50 s (bands at 183 k-points) on 4 vCPUs, summing to 88 s.", "r²SCAN+SOC single point with band energies, 4 runs (8 atoms, 245 k-points): from 18 s (bands at 35 k-points) to 43 s (bands at 122 k-points) on 16 vCPUs (AMD EPYC), summing to 2.2 min.", "BoltzTraP2, band interpolation and Boltzmann transport (8 atoms, 10 bands, 290 irreducible k-points): 13 s on 4 vCPUs (AMD EPYC).", "BoltzTraP2, band interpolation and search for valleys (8 atoms, 10 bands, 290 irreducible k-points): 12 s on 4 vCPUs (AMD EPYC).", "Together these used 46 vCPU-minutes."]}}